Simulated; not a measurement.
{"formula": "C15H10Cl3NO2", "space_group": "P-1", "property": "band gap", "method": {"name": "HSE06, without phonons or spin–orbit coupling, but for the values that name the coupling", "program": "dft", "known_error": ""}, "notes": ["HSE06's band edges were sought on its k-mesh, at points where the ground state's bands lie at or near their edges, and where its own levels pointed to a narrower gap. So a place that symmetry doesn't fix is usually taken from those bands, and is only rough.", "Coordinates of k are in the reciprocal axes of the conventional cell."], "caution": "The crystal's structure or ground state is in some doubt; see the notes after the results.", "values": {"band_gap_eV": 3.43, "gap_type": "indirect", "valence_top_at": "zone-boundary point k = (0.5, 0.5, 0)", "conduction_bottom_at": "zone-boundary point k = (0, 0.5, 0.5)", "least_direct_gap_eV": 3.51, "least_direct_gap_at": "near k = (0.17, 0.5, −0.17)", "band_gap_with_spin_orbit_eV": 3.43}, "structure": {"cell": {"a": 7.404, "b": 9.745, "c": 10.754, "alpha": 69.12, "beta": 74.66, "gamma": 72.12}, "sites": [["C", "2i", 0.0339, 0.319, 0.1149], ["C", "2i", 0.0044, 0.8191, 0.0175], ["C", "2i", 0.1135, 0.2377, 0.0226], ["C", "2i", 0.0648, 0.7527, 0.4296], ["C", "2i", 0.1033, 0.7177, 0.5574], ["C", "2i", 0.1331, 0.6467, 0.359], ["C", "2i", 0.1631, 0.6524, 0.8335], ["C", "2i", 0.2133, 0.575, 0.6181], ["C", "2i", 0.2401, 0.5047, 0.4176], ["C", "2i", 0.2014, 0.7934, 0.9667], ["C", "2i", 0.2617, 0.546, 0.7511], ["C", "2i", 0.283, 0.4663, 0.5465], ["C", "2i", 0.2795, 0.7095, 0.8766], ["C", "2i", 0.4327, 0.9418, 0.3513], ["C", "2i", 0.4725, 0.2062, 0.5555], ["H", "2i", -0.0585, 0.8831, 0.0893], ["H", "2i", 0.0518, 0.8015, 0.611], ["H", "2i", 0.1031, 0.6744, 0.2585], ["H", "2i", 0.2657, 0.2219, -0.0182], ["H", "2i", 0.2924, 0.4218, 0.3638], ["H", "2i", 0.2798, 0.97, 0.3933], ["H", "2i", 0.2943, 0.8366, 0.9986], ["H", "2i", 0.413, 0.3111, 0.7008], ["H", "2i", 0.4329, 0.6858, 0.8385], ["H", "2i", 0.4967, 0.0297, 0.3491], ["O", "2i", 0.3873, 0.4365, 0.7979], ["O", "2i", 0.4796, 0.2095, 0.4395], ["N", "2i", 0.3875, 0.323, 0.6082], ["Cl", "2i", 0.0692, 0.0684, 0.6454], ["Cl", "2i", 0.1866, 0.3934, 0.157], ["Cl", "2i", 0.4508, 0.9452, 0.1808]], "relaxed_in": "r²SCAN+rVV10", "starting_structure": "a measured one from the Crystallography Open Database"}, "ground_state": {"method": "r²SCAN+rVV10", "program": "dft", "energy_above_hull_meV_per_atom": 282, "band_gap_eV": 2.68, "magnetic_order": "none"}, "notes_on_the_results": {"notes": ["Spin–orbit coupling doesn't change the gap in r²SCAN on this structure, and so is taken not to change HSE06's.", "The remaining notes are on the crystal's structure and ground state.", "The crystal's relaxation moved far from the starting structure.", "Its volume ends 7% smaller than in the measured structure from which it began. The calculation leaves out thermal and zero-point expansion."]}, "run_times": {"this_property": ["HSE06 single point with band energies (62 atoms, 18 k-points, bands at 7 k-points): 66 s on 32 vCPUs (Intel Xeon).", "r²SCAN single point, 2 runs (62 atoms): 14 s (18 k-points) and 31 s (60 k-points) on 16 vCPUs (Intel Xeon).", "r²SCAN single point with band energies, 2 runs (62 atoms, 18 k-points): 38 s (bands at 66 k-points) and 63 s (bands at 96 k-points) on 16 vCPUs (Intel Xeon).", "r²SCAN+SOC single point with band energies (62 atoms, 18 k-points, with a search for the band edges over many further k-points): 42 s on 16 vCPUs (Intel Xeon).", "Together these used 85 vCPU-minutes.", "Of these, the runs added for a study of the band edges with spin–orbit coupling (methods run: r²SCAN, r²SCAN+SOC) used 50 vCPU-minutes.", "A calculation may also rest on runs that weren't added for it."]}}